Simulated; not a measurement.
{"formula": "Ba2Ti3Se8", "space_group": "C2/m", "property": "band gap", "method": {"name": "HSE06, without phonons or spin–orbit coupling, but for the values that name the coupling", "program": "dft", "known_error": "In our tests on 150 semiconductors to which it gave 1 to 4 eV, HSE06 missed the measured gap by 0.3 eV on average, and was up to about 1 eV too narrow in ionic ones."}, "notes": ["In our tests on 16 gaps under 4 eV, HSE06 with the coupling was 0.2 eV narrower than measured on average, and it can be 1 eV narrower in an ionic crystal."], "structure": {"cell": {"a": 15.352, "b": 7.495, "c": 6.617, "beta": 107.14}, "sites": [["Ba", "4i", 0.2556, 0, 0.8189], ["Ti", "2a", 0, 0, 0], ["Ti", "4h", 0, 0.2608, 0.5], ["Se", "4i", 0.0963, 0, 0.3882], ["Se", "4i", 0.3932, 0, 0.539], ["Se", "8j", 0.0934, 0.2412, 0.8905]], "relaxed_in": "r²SCAN+rVV10", "starting_structure": "a calculated one from the Alexandria database"}, "values": {"band_gap_eV": 1.1, "gap_type": "direct", "valence_top_at": "Γ", "conduction_bottom_at": "Γ", "least_direct_gap_eV": 1.1, "band_gap_with_spin_orbit_eV": 1.04}, "ground_state": {"method": "r²SCAN+rVV10", "program": "dft", "energy_above_hull_meV_per_atom": 106, "band_gap_eV": 0.56, "magnetic_order": "none"}, "notes_on_the_results": {"notes": ["The gap with spin–orbit coupling is HSE06's, less the 0.06 eV that the coupling takes from the gap in r²SCAN on this structure."]}, "run_times": {"this_property": ["HSE06 single point with band energies (13 atoms, 48 k-points, bands at 5 k-points): 44 s on 16 vCPUs (Intel Xeon).", "r²SCAN single point, 2 runs (13 atoms): 9 s (30 k-points) and 21 s (120 k-points) on 4 vCPUs (AMD EPYC).", "r²SCAN single point with band energies, 2 runs (13 atoms, 75 k-points): 8 s (bands at 21 k-points) and 17 s (bands at 116 k-points) on 16 vCPUs (AMD EPYC).", "r²SCAN single point with band energies, 2 runs (13 atoms, 75 k-points, bands at 10 k-points): 20 s each on 4 vCPUs (AMD EPYC).", "r²SCAN+SOC single point with band energies (13 atoms, 48 k-points, with a search for the band edges over many further k-points): 27 s on 16 vCPUs (AMD EPYC).", "Together these used 30 vCPU-minutes.", "Of these, the runs added for a study of the band edges with spin–orbit coupling (methods run: r²SCAN, r²SCAN+SOC) used 19 vCPU-minutes.", "A calculation may also rest on runs that weren't added for it."]}}